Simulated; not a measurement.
{"formula": "La2Ru3B5", "space_group": "C2", "property": "Bader charges", "method": {"name": "r²SCAN, with Bader's analysis of the density", "program": "our DFT code", "known_error": "In our tests on over 100 crystals, our DFT code's and VASP's mean charges of an element differed by 0.01 e in the median, and by about 0.3 e at most, in perchlorates, where our DFT code's match a calculation with all the electrons."}, "notes": ["Sites are numbered by element in the order of the structure's list, and are given only where an element's atoms differ by 0.05 e or more.", "A Bader charge is not an oxidation state: in a salt it's usually smaller, and in an alloy it also counts how the atoms share the space.", "Our own script averages the atoms' charges, and gives any maximum of the density on a bond between two like atoms of a non-metal or metalloid to those atoms.", "Electrons between the atoms, as in an electride, count as an atom's unless the density has a maximum there."], "values": {"mean_charges_e": {"La": 1.51, "Ru": -0.34, "B": -0.4}, "charges_of_unlike_sites_e": {"Ru1": -0.3, "Ru2": -0.36, "B1": -0.49, "B2": -0.46, "B3": -0.29}, "mean_basin_volumes_Å3": {"La": 21.6, "Ru": 17.3, "B": 9.9}}, "structure": {"cell": {"a": 10.798, "b": 4.078, "c": 8.128, "beta": 126.13}, "sites": [["La", "4c", 0.1737, 0, 0.7629], ["Ru", "2a", 0, 0.2079, 0], ["Ru", "4c", 0.1316, 0.4874, 0.4072], ["B", "2b", 0, 0.4901, 0.5], ["B", "4c", 0.0215, 0.7201, 0.1184], ["B", "4c", 0.1407, 0.9986, 0.3152]], "relaxed_in": "r²SCAN", "starting_structure": "a calculated one from the Alexandria database"}, "ground_state": {"method": "r²SCAN", "program": "our DFT code", "energy_above_hull_meV_per_atom": 42, "magnetic_order": "none"}, "run_times": {"this_property": ["Our DFT code, r²SCAN single point with Bader charges (10 atoms, 576 k-points): 21 s on 16 vCPUs (AMD EPYC)."]}}